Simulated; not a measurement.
{"formula": "C21H14N2O2", "space_group": "P-1", "property": "Bader charges", "method": {"name": "r²SCAN+rVV10, with Bader's analysis of the density", "program": "our DFT code", "known_error": "In our tests on over 100 crystals, our DFT code's and VASP's mean charges of an element differed by 0.01 e in the median, and by about 0.3 e at most, in perchlorates, where our DFT code's match a calculation with all the electrons."}, "notes": ["Sites are numbered by element in the order of the structure's list, and are given only where an element's atoms differ by 0.05 e or more.", "A Bader charge is not an oxidation state: in a salt it's usually smaller, and in an alloy it also counts how the atoms share the space.", "Our own script averages the atoms' charges, and gives any maximum of the density on a bond between two like atoms of a non-metal or metalloid to those atoms."], "caution": "The crystal's structure or ground state is in some doubt; see the notes after the results.", "values": {"mean_charges_e": {"C": 0.04, "H": 0.08, "O": -0.51, "N": -0.49}, "charges_of_unlike_sites_e": {"C1": 0.25, "C2": 0.0, "C3": -0.01, "C4": 0.0, "C5": -0.05, "C6": -0.03, "C7": -0.03, "C8": 0.45, "C9": -0.01, "C10": -0.03, "C11": -0.04, "C12": -0.04, "C13": 0.0, "C14": -0.02, "C15": -0.04, "C16": -0.04, "C17": -0.02, "C18": 0.69, "C19": -0.01, "C20": -0.04, "C21": -0.04, "H1": 0.07, "H2": 0.07, "H3": 0.06, "H4": 0.11, "H5": 0.05, "H6": 0.12, "H7": 0.06, "H8": 0.06, "H9": 0.07, "H10": 0.09, "H11": 0.09, "H12": 0.07, "H13": 0.09, "H14": 0.06, "N1": 0.32, "N2": -1.29}, "mean_basin_volumes_Å3": {"C": 10.5, "H": 6.1, "O": 16.9, "N": 11.2}}, "structure": {"cell": {"a": 8.212, "b": 8.629, "c": 11.226, "alpha": 76.77, "beta": 83.88, "gamma": 75.1}, "sites": [["C", "2i", -0.0045, 0.2876, 0.0636], ["C", "2i", 0.0427, 0.7202, 0.8115], ["C", "2i", 0.0783, 0.2906, 0.2603], ["C", "2i", 0.1525, 0.3047, 0.0099], ["C", "2i", 0.1665, 0.7045, 0.4155], ["C", "2i", 0.1844, 0.862, 0.384], ["C", "2i", 0.2225, 0.4349, 0.5516], ["C", "2i", 0.2356, 0.3152, 0.208], ["C", "2i", 0.2493, 0.5923, 0.5168], ["C", "2i", 0.2719, 0.3193, 0.082], ["C", "2i", 0.2872, 0.9134, 0.4529], ["C", "2i", 0.2708, 0.1609, 0.682], ["C", "2i", 0.3004, 0.3208, 0.6502], ["C", "2i", 0.3603, 0.6412, 0.5842], ["C", "2i", 0.3738, 0.8066, 0.5487], ["C", "2i", 0.3551, 0.0446, 0.7734], ["C", "2i", 0.4171, 0.3638, 0.7165], ["C", "2i", 0.4338, 0.4407, 0.2471], ["C", "2i", 0.4458, 0.525, 0.6833], ["C", "2i", 0.4943, 0.763, 0.1918], ["C", "2i", 0.475, 0.0837, 0.8355], ["H", "2i", 0.0522, 0.2826, 0.3578], ["H", "2i", 0.0907, 0.6616, 0.3626], ["H", "2i", 0.1221, 0.9465, 0.3059], ["H", "2i", 0.1654, 0.7344, 0.7725], ["H", "2i", 0.1403, 0.3996, 0.4987], ["H", "2i", 0.178, 0.3085, 0.9129], ["H", "2i", 0.1816, 0.133, 0.6304], ["H", "2i", 0.3011, 0.0387, 0.428], ["H", "2i", 0.3332, 0.9224, 0.7978], ["H", "2i", 0.3952, 0.3318, 0.0419], ["H", "2i", 0.3971, 0.7427, 0.1438], ["H", "2i", 0.4088, 0.5219, 0.1575], ["H", "2i", 0.4548, 0.8479, 0.5978], ["H", "2i", 0.4533, 1.0103, 0.0952], ["O", "2i", 0.0959, 0.724, 0.1205], ["O", "2i", 0.2777, 0.7118, 0.9659], ["N", "2i", 0.1332, 0.7175, 0.0124], ["N", "2i", 0.3484, 0.3307, 0.2852]], "relaxed_in": "r²SCAN+rVV10", "starting_structure": "a measured one from the Crystallography Open Database"}, "ground_state": {"method": "r²SCAN+rVV10", "program": "our DFT code", "energy_above_hull_meV_per_atom": 289, "magnetic_order": "none"}, "notes_on_the_results": {"notes": ["The basins leave out 3% of the cell, where the density is under 0.001 electrons per bohr³.", "The remaining notes are on the crystal's structure and ground state.", "Its volume ends 7% smaller than in the measured structure from which it began. The calculation leaves out thermal and zero-point expansion.", "In our tests on crystals of molecules, so narrow a gap in r²SCAN+rVV10 was typically 25 to 40% narrower than HSE06's, which may itself be too narrow."]}, "run_times": {"this_property": ["Our DFT code, r²SCAN+rVV10 single point with Bader charges (78 atoms, 60 k-points): 38 s on 16 vCPUs (AMD EPYC)."]}}